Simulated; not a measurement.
{"material": "amorphous Si₈₂Al₁₁B₇ oxynitride with 80% N", "family": "silicate glasses and oxynitrides", "design": {"base": "Si", "second": "Al", "second_percent": 11, "third": "B", "third_percent": 7, "fourth": null, "fourth_percent": 0, "nitrogen": 80}, "nominal_atomic_percent": {"Al": 4.65, "B": 2.96, "N": 46.16, "O": 11.54, "Si": 34.68}, "method": "The learned potential PET-MAD-S 1.6 cooled 6 melts of about 103 atoms (starting temperature 3900 to 4300 K) at 110 to 120 K/ps, with its pressure corrected to DFT's, to 45% of their starting temperature, and then to 300 K in a few ps. r²SCAN+rVV10 then relaxed each glass's atoms and volume at 0 K. Springs kept the hot anions from pairing. So fast a quench leaves more disorder than a real glass has, and the composition may really crystallise or unmix. VASP then calculated the cells in r²SCAN+rVV10 at one k-point, without spin. A cell counts as relaxed if no force is over 0.15 eV/Å. A learned potential proposes how the ions follow a strain or a field, and directions in which it slides are pinned. That can leave one cell's modulus a fifth too high. The moduli are Voigt's averages, an upper bound. Neighbours are counted within 1.32 times the cation's usual distance to its three nearest anions, and their means are over the cations. The mean bond length averages each kind of bond's median. The formation energy is from the elements' crystals and molecules, whose runs had their own cutoff and k-meshes, with no correction. The electrons' responses are plain r²SCAN's. The spectrum is of independent electrons on a finer mesh, with the empty bands raised by HSE06's shift. Tauc's line is fitted where α is 30,000 to 200,000 per cm, and no gap is given where it ends well below the cells' lowest transitions. The index is at 633 nm, from ε∞ in a finite field, with that spectrum's dispersion.", "check_against_measurements": {"summary": "Against measurements on dense films and bulk glasses of oxides and oxynitrides, this method's mean error, and its root-mean-square error in a change, were: density 1% low and 5% (45 cases); Young's modulus 18% low and 21% (29 cases); index 1% high and 3% (34 cases); dielectric constant κ 3% low and 37% (76 cases); Tauc gap 13% low and 23% (31 cases, and 1 with no value). Over amorphous materials of all sorts, they were 1% high and 2% for 50 bond lengths, and 1% high and 13% for 53 coordination numbers. No formation energy or thermal conductivity was compared.", "properties": {"density": {"bar": "met", "least_change_taken_as_resolved": "12%"}, "Young's modulus": {"bar": "missed, with an error in a change of 21% (23% among films), against a bar of 11% and 64% for predicting no change", "least_change_taken_as_resolved": "26%"}, "refractive index": {"bar": "missed, with an error in a change of 4.1% among films, against a bar of 3.5% and 19% for predicting no change", "least_change_taken_as_resolved": "7%"}, "dielectric constant κ": {"bar": "missed, with an error in a change of 37% (45% among films), against a bar of 15% and 90% for predicting no change", "least_change_taken_as_resolved": "45%"}, "Tauc gap": {"bar": "missed, with an error in a change of 23%, against a bar of 9% and 39% for predicting no change", "least_change_taken_as_resolved": "26%"}, "mean bond length": {"bar": "missed, with an error in a change of 2.7% among films, against a bar of 2% and 22% for predicting no change", "least_change_taken_as_resolved": "4%"}, "mean coordination number": {"bar": "missed, with an error in a change of 13% (15% among films), against a bar of 10% and 69% for predicting no change", "least_change_taken_as_resolved": "17%"}}}, "caution": "Some of these results are doubtful; see the notes after them.", "density_g_per_cm3": {"mean": 2.908, "standard_error": 0.067, "cells": 6}, "youngs_modulus_gpa": {"mean": 218.336, "standard_error": 9.451, "cells": 6}, "refractive_index": {"mean": 1.963, "standard_error": 0.01, "cells": 4}, "static_dielectric_constant": {"mean": 8.37, "standard_error": 0.19, "cells": 4}, "tauc_gap_ev": {"mean": 4.49, "standard_error": 0.181, "cells": 4}, "mean_coordination": {"mean": 3.931, "standard_error": 0.034, "cells": 6}, "mean_bond_length_angstrom": {"mean": 1.725, "standard_error": 0.002, "cells": 6}, "formation_energy_ev_per_atom": {"mean": -1.401, "standard_error": 0.014, "cells": 6}, "reuss_lower_bound_on_youngs_modulus_gpa": 212.322, "neighbours": {"Al": {"N": {"number": 3.345, "median_distance_angstrom": 1.888}, "O": {"number": 0.828, "median_distance_angstrom": 1.798}}, "B": {"N": {"number": 2.722, "median_distance_angstrom": 1.463}, "O": {"number": 0.111, "median_distance_angstrom": 1.502}}, "N": {"Al": {"number": 0.34, "median_distance_angstrom": 1.888}, "B": {"number": 0.172, "median_distance_angstrom": 1.463}, "Si": {"number": 2.537, "median_distance_angstrom": 1.734}}, "O": {"Al": {"number": 0.338, "median_distance_angstrom": 1.798}, "B": {"number": 0.028, "median_distance_angstrom": 1.502}, "Si": {"number": 1.845, "median_distance_angstrom": 1.64}}, "Si": {"N": {"number": 3.379, "median_distance_angstrom": 1.734}, "O": {"number": 0.612, "median_distance_angstrom": 1.64}}}, "spectrum": {"note": "Near and below the gap it includes the defect states that so fast a quench leaves.", "photon_energy_ev": [3.5, 4.0, 4.5, 5.0, 5.5, 6.0, 6.5, 7.0, 7.5], "epsilon_2": [0.0, 0.011, 0.073, 0.179, 0.409, 0.693, 1.116, 1.663, 2.223]}, "notes_on_the_results": {"known_limit": "Over the 6 cells of amorphous Si₈₂Al₁₁B₇ oxynitride with 80% N, 4 of the 18 B atoms have only two neighbours. The learned potential's fast quench often leaves such atoms, so boron's coordination here, and the properties that depend on it, needn't be a real glass's.", "remarks": ["HSE06's highest filled and lowest empty levels at Γ, which may be a defect's, lie 3.81, 4.45, 4.48, 3.86 eV apart in the cells. It puts the six levels on each side of the gap 0.92 eV further apart, on average, than r²SCAN does.", "Tauc's line is fitted to the cells' mean r²SCAN spectrum of independent electrons, raised by that much, where α is 30,000 to 200,000 cm⁻¹. α first reaches 10,000 cm⁻¹ at 4.65 eV and 100,000 cm⁻¹ at 6.10 eV.", "The cells' own indices are 1.963, 1.940, 1.961, 1.989, and those cells' mean density is 2.985 g/cm³."]}, "run_times": ["melt and quench on the learned potential PET-MAD-S 1.6 (with VASP's single points, to correct its pressure), 6 runs (97 to 104 atoms): 7,798 to 9,230 s each on 4 vCPUs (AMD EPYC).", "r²SCAN+rVV10 relaxation in VASP, 6 runs (97 to 104 atoms): 205 to 11,922 s each on 16 vCPUs (AMD EPYC, Intel Xeon).", "r²SCAN response to a field in VASP, 4 runs (97 to 104 atoms): 356 to 1,085 s each on 16 vCPUs (AMD EPYC, Intel Xeon).", "r²SCAN+rVV10 force constants in VASP, 4 runs (97 to 104 atoms): 474 to 814 s each on 16 vCPUs (AMD EPYC, Intel Xeon).", "r²SCAN+rVV10 elastic constants in VASP, 6 runs (97 to 104 atoms): 443 to 4,934 s each on 16 vCPUs (AMD EPYC, Intel Xeon).", "HSE06 levels in VASP, 4 runs (97 to 104 atoms): 60 to 140 s each on 16 vCPUs (AMD EPYC, Intel Xeon).", "r²SCAN optical spectrum in VASP, 4 runs (97 to 104 atoms): 349 to 662 s each on 16 vCPUs (AMD EPYC, Intel Xeon)."]}